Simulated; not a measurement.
{"formula": "SrMg5P4", "space_group": "P-3m1", "property": "infrared spectrum", "method": {"name": "r²SCAN, from the harmonic vibrations at Γ and the Born charges", "program": "dft", "known_error": "In our tests of r²SCAN on 200 measured infrared and Raman lines of 41 crystals, half of the frequencies were within 1.6% and nine in ten within 7%, soft ones worst, but no intensity was compared with a measurement."}, "notes": ["By symmetry, the optical modes are 4A1g + 4Eg, seen in Raman spectra alone; and 5A2u + 5Eu, seen in infrared spectra alone.", "Only a few kinds of bond are examined in naming a mode's motion, so it may also stretch others.", "The lines are at their harmonic, transverse frequencies. Stability away from Γ wasn't calculated. Intensities are areas, averaged over directions and for a mole of the formula as it's written. A relative one has the largest as 100, and is null where symmetry forbids the line. Brackets give the direction of the field that is absorbed. Only the main shares of the kinetic energy are given.", "The remaining notes are on the crystal's structure and ground state.", "The gap in r²SCAN is typically 20 to 30% too narrow, by our tests."], "values": {"infrared_active_lines": 10, "strongest_line_cm-1": 317, "its_intensity_km_per_mol": 2069, "total_intensity_km_per_mol": 5922, "highest_polar_longitudinal_frequency_cm-1": 400, "lines": [{"frequency_cm-1": 88, "symmetry": "Eg", "relative_intensity": null, "raman_active": true, "kinetic_energy": "P 55%, Mg 45%"}, {"frequency_cm-1": 88, "symmetry": "Eu (⊥ c)", "relative_intensity": 1, "raman_active": false, "kinetic_energy": "Mg 43%, Sr 42%"}, {"frequency_cm-1": 134, "symmetry": "Eu (⊥ c)", "relative_intensity": 40, "raman_active": false, "kinetic_energy": "Mg 58%, Sr 25%, P 16%"}, {"frequency_cm-1": 143, "symmetry": "A1g", "relative_intensity": null, "raman_active": true, "kinetic_energy": "P 50%, Mg 50%"}, {"frequency_cm-1": 150, "symmetry": "A2u (∥ c)", "relative_intensity": 7, "raman_active": false, "kinetic_energy": "Sr 60%, P 28%"}, {"frequency_cm-1": 165, "symmetry": "Eg", "relative_intensity": null, "raman_active": true, "kinetic_energy": "P 63%, Mg 37%"}, {"frequency_cm-1": 176, "symmetry": "Eu (⊥ c)", "relative_intensity": 4, "raman_active": false, "kinetic_energy": "P 51%, Mg 42%"}, {"frequency_cm-1": 208, "symmetry": "A2u (∥ c)", "relative_intensity": 57, "raman_active": false, "kinetic_energy": "Mg 55%, P 41%", "motion": "stretches Mg–P"}, {"frequency_cm-1": 262, "symmetry": "A2u (∥ c)", "relative_intensity": 1, "raman_active": false, "kinetic_energy": "Mg 70%, P 28%"}, {"frequency_cm-1": 263, "symmetry": "A1g", "relative_intensity": null, "raman_active": true, "kinetic_energy": "Mg 98%"}, {"frequency_cm-1": 277, "symmetry": "A1g", "relative_intensity": null, "raman_active": true, "kinetic_energy": "P 99%"}, {"frequency_cm-1": 293, "symmetry": "A2u (∥ c)", "relative_intensity": 21, "raman_active": false, "kinetic_energy": "Mg 63%, P 30%", "motion": "stretches Mg–P"}, {"frequency_cm-1": 313, "symmetry": "A2u (∥ c)", "relative_intensity": 9, "raman_active": false, "kinetic_energy": "Mg 63%, P 37%", "motion": "stretches Mg–P"}, {"frequency_cm-1": 316, "symmetry": "Eg", "relative_intensity": null, "raman_active": true, "kinetic_energy": "Mg 60%, P 40%", "motion": "stretches Mg–P"}, {"frequency_cm-1": 317, "symmetry": "Eu (⊥ c)", "relative_intensity": 100, "raman_active": false, "kinetic_energy": "Mg 61%, P 39%", "motion": "stretches Mg–P"}, {"frequency_cm-1": 331, "symmetry": "Eu (⊥ c)", "relative_intensity": 46, "raman_active": false, "kinetic_energy": "Mg 59%, P 41%", "motion": "stretches Mg–P"}, {"frequency_cm-1": 333, "symmetry": "Eg", "relative_intensity": null, "raman_active": true, "kinetic_energy": "Mg 58%, P 42%", "motion": "stretches Mg–P"}, {"frequency_cm-1": 359, "symmetry": "A1g", "relative_intensity": null, "raman_active": true, "kinetic_energy": "Mg 51%, P 49%", "motion": "stretches Mg–P"}]}, "structure": {"cell": {"a": 4.221, "c": 13.795}, "sites": [["Sr", "1a", 0, 0, 0], ["Mg", "1b", 0, 0, 0.5], ["Mg", "2d", "1/3", "2/3", 0.1974], ["Mg", "2d", "1/3", "2/3", 0.666], ["P", "2d", "1/3", "2/3", 0.3894], ["P", "2d", "1/3", "2/3", 0.8585]], "relaxed_in": "r²SCAN", "starting_structure": "a calculated one, made by putting other elements into a structure from the Materials Project or the Crystallography Open Database and relaxing it with the learned potential PET-OMat"}, "ground_state": {"method": "r²SCAN", "program": "dft", "energy_above_hull_meV_per_atom": 25, "magnetic_order": "none"}, "notes_on_the_results": {"notes": ["The Born charges, as means over directions and each element's atoms, are 2.48 for Sr, 1.91 for Mg and −3.01 for P. A line's dipole needn't follow from the mean Born charges, since their principal values run from 1.58 to 2.67 for Mg."]}, "run_times": {"this_property": ["r²SCAN DFPT Γ-point phonons, permittivity and Born charges with their ground state (10 atoms, 98 k-points, further k-points of its own for the field's response): 81 s on 4 vCPUs (Intel Xeon 6975P-C)."]}}